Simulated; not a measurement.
{"formula": "Co7Ir3", "space_group": "Amm2", "property": "orbital make-up of the electronic states", "method": {"name": "r²SCAN, with Löwdin's projections of the states", "program": "our DFT code", "known_error": "In our tests on 61 crystals, our DFT code and VASP agreed within 0.05 eV on a centre and 1 point on a share nine times in ten, but another choice of orbitals often changes a share by 10 to 60% of itself, and typically moves a centre by 0.1 eV, or by 0.3 for an early metal's d and 0.7 for a metal's p."}, "notes": ["Our DFT code projects the states on free atoms' orbitals, made orthogonal by Löwdin's method, and our own script averages over energy, so counts and shares are approximate.", "A shell's centre is the mean energy of the middle 80% of its filled states, over all its element's atoms, and its marks are the means around their 10% and 90% points. Its count includes its share of the bonds, so a formally empty shell has one too.", "Energies are from the Fermi level, and states are counted down to −12 eV. A shell may have gaps between its marks, so its centre is a mean and needn't be a level. Weight in a distant band can pull a mark far out, and the centre too.", "Densities of states are of both spins, and are converged to about 5%, except beside narrow peaks and in dips. Those at the Fermi level are averaged over about 0.1 eV, so beside a steep edge they take in its tail.", "The rest of the states lies in shells that aren't named, such as most elements' outer s, or in no orbital, as between the atoms. Most metals' empty p shells aren't projected on, so their neighbours' counts and shares take in part of that weight.", "These states are calculated without spin–orbit coupling, which would split Ir 5d.", "The remaining notes are on the crystal's structure and ground state.", "r²SCAN puts the magnetic metals Cr, Fe and Co too low in energy beside many of their compounds, so one that has been made can seem unstable, most of all where that element is among its competing phases.", "r²SCAN can give a metal moments that are too large, or that the real one lacks, and can choose the wrong order."], "structure": {"cell": {"a": 3.653, "b": 3.636, "c": 18.2}, "sites": [["Co", "2a", 0, 0, 0], ["Co", "2a", 0, 0, 0.1902], ["Co", "2a", 0, 0, 0.3936], ["Co", "2a", 0, 0, 0.597], ["Co", "2b", 0.5, 0, 0.0984], ["Co", "2b", 0.5, 0, 0.288], ["Co", "2b", 0.5, 0, 0.6901], ["Ir", "2a", 0, 0, 0.789], ["Ir", "2b", 0.5, 0, 0.4985], ["Ir", "2b", 0.5, 0, 0.8941]], "relaxed_in": "r²SCAN", "starting_structure": "a calculated one from the Alexandria database"}, "values": {"filled_shells": {"Co 3d": {"electrons_per_atom": 7.7, "centre_eV": -2.97, "lower_mark_eV": -5.2, "upper_mark_eV": -0.9}, "Ir 5d": {"electrons_per_atom": 8.0, "centre_eV": -3.65, "lower_mark_eV": -6.1, "upper_mark_eV": -0.8}}, "states_at_the_fermi_level_per_eV_per_atom": 0.92, "mean_states_per_eV_per_atom_in_ranges_from_the_fermi_level": {"−1.5 to 0 eV": 1.09, "−0.3 to 0 eV": 0.8, "0 to 0.3 eV": 1.12, "0 to 1.5 eV": 1.15}, "shares_at_the_fermi_level_percent": {"Co 3d": 66, "Ir 5d": 26, "the rest": 8}, "states_at_the_fermi_level_per_eV_per_atom_of_its_element": {"Co 3d": 0.87, "Ir 5d": 0.79}}, "ground_state": {"method": "r²SCAN", "program": "our DFT code", "energy_above_hull_meV_per_atom": 53, "magnetic_order": "ferromagnetic"}, "notes_on_the_results": {"notes": ["Within 1.5 eV of the Fermi level the density of states, per eV and atom and averaged over about 0.1 eV, is highest (1.40) at −1.35 eV. Within 1.5 eV of the Fermi level it is lowest (0.78) at −0.15 eV."]}, "run_times": {"this_property": ["Our DFT code, r²SCAN single point with density of states (10 atoms, 10×10×10 k-mesh, 18×18×18 k-mesh for the density of states, spin-polarised): 17 min on 16 vCPUs (Intel Xeon)."]}}